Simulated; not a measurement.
{"molecule": "BaF", "what": "The cross section and rate for the ionisation of barium monofluoride by electrons, with its polarisability, in the gas", "formula": "BaF", "about": "Each species is calculated as one molecule in vacuum, in its lowest form found. Molecules are chosen to fill series, and some have never been made.", "series": ["The ions of MF, in the gas", "The ions of BaX, in the gas"], "method": {"structure": "The lowest form found of the neutral, a doublet, from starts that the learned potential OrbMol-v2 proposed. It was relaxed in ωB97X-D3(BJ), in PySCF.", "cross_section": "The binary-encounter-Bethe (BEB) model of Kim and Rudd (Phys. Rev. A 50, 3954), a formula with no fitted constant, on the binding and kinetic energies of Hartree–Fock orbitals from PySCF 2.15.1. Those are in def2-TZVP. The level with the largest share (90%) of the orbital that ωB97X-D3(BJ)'s ion lacks is moved to ωB97M-V's vertical ionisation energy, as is any that lies above that, and the others keep Hartree–Fock's energies, which are often too deep. The rates depend strongly on those levels, so they're rougher than the peak. It's the total over all the ions that a collision gives, but leaves out excitation followed by autoionisation. Orbitals of like energies are listed together. Atoms beyond Ne have that basis uncontracted, and SBKJC core potentials, after Huo and Kim (Chem. Phys. Lett. 319, 576). Ionisation from those cores is left out. Ba's 5p shell would add 12% to BaF2's peak.", "on_G₀W₀'s_levels": "The same sum, on ωB97X-D3(BJ)'s orbitals in that basis, with their binding energies from PySCF's G₀W₀ (density-fitted, by analytic continuation), and with no level moved. Each estimates a band of the photoelectron spectrum, without spin–orbit coupling, though beyond about 20 eV a real band often breaks up into satellites. Levels that DFT puts deeper than 40 eV only keep DFT's energies, and are marked so. A level's make-up is Löwdin's, in the free atoms' orbitals. Each spin has levels of its own, which only roughly stand for the ion's multiplets.", "dipole_and_polarisability": "ωB97M-V without its VV10 term, in PySCF, with all electrons in x2c-TZVPPall and diffuse functions. The polarisability is the electronic part alone, from the dipole in small static fields."}, "checks_against_measurements": ["On 13 measured peak cross sections of main-group molecules (etchants, CO2 and halides of Si, Ga, Ge and Sn), BEB on Hartree–Fock's levels is off by a mean of 1.54 Å² (20.6%), and it misses the limits that were set beforehand (20% in values, 50% in their differences, and 85% of those with the right sign). Its mean signed error is -9.8%, and its largest is 3.71 Å². Its differences between related molecules are 38% off, and 10 of the 11 that are clearly not zero have the right sign. On those 13, BEB on G₀W₀'s levels is off by 22.7%, and misses the limits too. On 7 more (alcohols, oxides of nitrogen and C2H2), which are too few to judge, the two are off by 12.5% and 20.6%, or 16.1% and 19.5% with a rough value for SiMe4.", "The rates, and the cross sections away from the peak, aren't checked.", "On 240 measured photoelectron bands up to 20 eV, of 50 small closed-shell molecules with no metal (matched in order), G₀W₀ is off by a mean of 0.24 eV (1.6%) and at most 1.0 eV, which passes the limit of 3% that was set beforehand. On 58 measured first bands of closed shells, many with heavy atoms, G₀W₀ is off by a mean of 0.15 eV (1.3%) and at most 0.5 eV, which passes the limit of 3% that was set beforehand. Radicals' aren't checked.", "On 16 measured polarisabilities (of hydrides, halides, three metallocenes and OsO4), ωB97M-V is off by a mean of 0.31 Å³ (3.6%), which passes the limit of 6% that was set beforehand, as do its trends. It had no case like this one, so this counts as unchecked."], "vertical_ionisation_energy_eV": {"ωB97M-V": 4.68, "PBE0-D3(BJ)": 4.84, "r²SCAN-D4": 4.73, "B2GP-PLYP-D3(BJ)": 4.81, "CCSD(T)": 4.81}, "Hartree–Fock_orbitals_[binding_eV,kinetic_eV,electrons]": [[4.7, 1.9, 1, "moved to the ionisation energy"], [13.9, 78.0, 4], [14.2, 80.9, 2], [38.2, 106.1, 2], [711.4, 1013.4, 2]], "BEB_cross_section_Å²": {"8 eV": 3.73, "10 eV": 4.9, "12 eV": 5.55, "15 eV": 6.12, "20 eV": 6.75, "30 eV": 7.04, "50 eV": 6.66, "70 eV": 6.14, "100 eV": 5.46, "200 eV": 3.98, "500 eV": 2.26, "1000 eV": 1.36}, "its_peak": {"eV": 30, "Å²": 7.04}, "BEB_rate_coefficient_for_Maxwellian_electrons_m³_per_s": {"kT = 2 eV": {"value": 7.9e-15, "with_the_methods'_highest_and_lowest_ionisation_energies": [6.9e-15, 7.9e-15]}, "kT = 3 eV": {"value": 2.1e-14, "with_the_methods'_highest_and_lowest_ionisation_energies": [1.9e-14, 2.1e-14]}, "kT = 5 eV": {"value": 5.2e-14, "with_the_methods'_highest_and_lowest_ionisation_energies": [4.8e-14, 5.2e-14]}, "kT = 10 eV": {"value": 1.1e-13, "with_the_methods'_highest_and_lowest_ionisation_energies": [1.1e-13, 1.1e-13]}}, "on_G₀W₀'s_levels": {"G₀W₀_levels_[binding_eV,kinetic_eV,electrons,make-up]": [[4.9, 2.1, 1, "82% Ba 6s"], [12.2, 79.1, 5, "98% F 2p"], [12.4, 81.6, 1, "96% F 2p"], [32.6, 107.5, 2, "98% F 2s"], [670.1, 1012.9, 2, "100% F 1s", "DFT's"]], "BEB_cross_section_Å²": {"8 eV": 3.12, "10 eV": 4.26, "12 eV": 4.92, "15 eV": 5.79, "20 eV": 6.62, "30 eV": 7.11, "50 eV": 6.94, "70 eV": 6.49, "100 eV": 5.83, "200 eV": 4.31, "500 eV": 2.47, "1000 eV": 1.49}, "its_peak": {"eV": 34, "Å²": 7.13}, "BEB_rate_coefficient_for_Maxwellian_electrons_m³_per_s": {"kT = 2 eV": 6.4e-15, "kT = 3 eV": 1.8e-14, "kT = 5 eV": 4.7e-14, "kT = 10 eV": 1.1e-13}, "agreement": "Its first level, at 4.91 eV, is 5% above ωB97M-V's vertical ionisation energy. Its peak is 1% above that on Hartree–Fock's levels, and its rate at kT = 3 eV is 14% below theirs."}, "in_ωB97M-V": {"dipole_moment_D": 2.73, "mean_polarisability_Å³": 36.7}, "atoms_in_ωB97X-D3(BJ)_Å": "Ba 0.000 0.000 0.000; F -1.842 0.419 1.054", "run_times": ["ωB97X-D3(BJ) relaxations of a neutral species, with its vibrations, and its single points in four functionals and with spin–orbit coupling, and its ions at that structure, its Hartree–Fock orbitals and its dipole in small fields, in PySCF (2 atoms): 102 s on 4 vCPUs (AMD EPYC).", "ωB97X-D3(BJ) single points of a neutral and its cation, with the neutral's Hartree–Fock orbitals and G0W0 levels, in PySCF (2 atoms): 11 s on 4 vCPUs (AMD EPYC)."]}